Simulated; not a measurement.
{"formula": "HgTc2O8", "space_group": "P-3m1", "property": "spin–orbit splittings at the band edges", "method": {"name": "r²SCAN with spin–orbit coupling", "program": "dft", "known_error": "In our tests on 11 semiconductors with no atom heavier than tellurium, r²SCAN's split-off energies were typically 5% under the measured ones (in Carrier and Wei, arXiv:cond-mat/0403409), while its gaps are usually too narrow, and its spin splittings have had only one test against measurement (Sakano et al., arXiv:1205.3005)."}, "notes": ["The bands, and so the gap, were made self-consistent with spin–orbit coupling, with no atom moved.", "The crystal has an inversion, which with time reversal keeps every level twofold, so no band's spins are split.", "The remaining notes are on the crystal's structure and ground state.", "The gap in r²SCAN+rVV10 is typically 20 to 30% too narrow, by our tests.", "With spin–orbit coupling a gap in r²SCAN+rVV10 is usually too narrow, so it needn't be nearer the real one than the gap without."], "values": {"r²SCAN_gap_without_the_coupling_eV": 3.39, "r²SCAN_gap_with_the_coupling_eV": 3.28, "valence_top_at": "A", "conduction_bottom_at": "H", "valence_spin_splitting_meV": 0, "valence_spin_splitting_coefficient_α_eV_Å": 0, "conduction_spin_splitting_meV": 0, "conduction_spin_splitting_coefficient_α_eV_Å": 0}, "structure": {"cell": {"a": 6.262, "c": 4.829}, "sites": [["Hg", "1a", 0, 0, 0], ["Tc", "2d", "1/3", "2/3", 0.352], ["O", "2d", "1/3", "2/3", 0.702], ["O", "6i", 0.182, 0.818, 0.2456]], "relaxed_in": "r²SCAN+rVV10", "starting_structure": "a calculated one from the Open Quantum Materials Database"}, "ground_state": {"method": "r²SCAN+rVV10", "program": "dft", "energy_above_hull_meV_per_atom": 0, "magnetic_order": "none"}, "notes_on_the_results": {"notes": ["Without the coupling, neither edge is a threefold level that lies clear of the other bands, so no split-off energy is given.", "The remaining notes are on the crystal's structure and ground state.", "The crystal's relaxation began in space group P-3 with 11 atoms in the primitive cell, and ended within 0.03 Å of the higher symmetry of space group P-3m1."]}, "run_times": {"this_property": ["r²SCAN single point, 2 runs (11 atoms): 9 s (80 k-points) and 14 s (252 k-points) on 4 vCPUs (Intel Xeon).", "r²SCAN single point with band energies, 2 runs (11 atoms, 80 k-points): 13 s (bands at 74 k-points) and 16 s (bands at 73 k-points) on 4 vCPUs (Intel Xeon).", "r²SCAN+SOC single point with band energies (11 atoms, 80 k-points, with a search for the band edges over many further k-points): 4 s on 16 vCPUs (AMD EPYC).", "Together these used 4.5 vCPU-minutes."]}}